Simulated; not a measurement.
{"film": "amorphous In–Ga oxide (In:Ga = 1:5)", "defect": "one added H", "method": "Plane-wave PAW DFT in VASP 6.6.1, with the potentials In_d, Ga_d_GW, Zn, O and H, at 450 eV, in a periodic amorphous cell of about 72 metal atoms, made self-consistent at the one k-point (¼, ¼, ¼). Each run begins with a rough one in PBEsol, which in a charged cell gives a BRMIX warning, as it starts from neutral atoms. Every run is a single point at a structure that r²SCAN relaxed in our DFT code, in a cell that a learned potential had quenched. A defect's structure is a minimum from a search about one site. It needn't be the lowest there, nor its charge the stable one. The cell has one defect for about 100 O, and a uniform background cancels any charge. Its O are matched to the perfect film's by the least movement, which also names any vacant site, and a distance from the defect is from the nearest of that site and its H. r²SCAN and LAK are meta-GGAs, and HSE06 is a screened hybrid. A quadrupole coupling, as NMR sees it, is C_Q = eQV_zz/h, where V_zz is the largest principal value in size of the electric field gradient at the nucleus, with the atoms at rest and no spin. η is that tensor's asymmetry, from 0 to 1, and near 1 the sign of C_Q means little. Q is 2.85783 for ²H, −25.58 for ¹⁷O, 772 for ¹¹⁵In, 107 for ⁷¹Ga and 122 for ⁶⁷Zn, in mb (Pyykkö, Mol. Phys. 116, 1328, 2018), the last good to 8%. The cores are frozen, so their polarisation is left out. The atoms described are any H, any hydroxyl's O, the nearest metal to any H on metal and, where electrons are trapped, the nearby metal or pair of metals whose spheres gain most s electrons in r²SCAN. Beside an H, those must also match the metals that hold the electrons in our DFT code. If that leaves no O or no metal, the most changed one is added, which is that within 4 Å whose 1s level the defect moves most, up or down. In, Ga and Zn count as bonded to O within 2.65, 2.35 and 2.5 Å, and to H within 2.45, 2.2 and 2.25, and H to O within 1.3.", "film's_making": "The film is modelled by 8 cubic, periodic and stoichiometric cells of 180 atoms, with no surface and no hydrogen of their own. A learned potential cooled each from a melt, at 10 K/ps from 1,900 to 700 K, at no pressure. r²SCAN relaxed the cells to zero pressure, though a cube keeps a shear stress of about 1 GPa, and aged them: it put a vacancy (neutral, and +2) or a proton at each O, or a hydride beside each metal atom, relaxed, undid that and relaxed again, and kept any form that was over 0.04 eV lower with no O–O or metal–metal bond. A wider search can still find lower ones. A sputtered or ALD film isn't made so, and its structure may differ.", "known_errors": "Against PySCF's r²SCAN with all electrons in 11 small molecules, the gradients at In, Ga and Zn were on average 10 to 12% too small with the usual potentials, and 2 to 4% with semicore ones, which free the next s and p shells. With either they were about 4% too small at O, and 3% too large at H. In four cells of amorphous InGaZnO₄, semicore potentials raised In's by 10%, Ga's by 9% and Zn's by 4%. No value here is corrected for that. In five defects' cells with the usual potentials, a cutoff of 600 eV or four k-points moved an element's in r²SCAN by under 1% on average. No larger cell was tried, and no second code has repeated a film.", "lab_check": "Against seven measured couplings of Zn, Ga and O in crystalline oxides and hydroxides, r²SCAN's median miss was 20%, which misses our bar of 15%, LAK's 20% and HSE06's 18%. r²SCAN's were 20 to 26% too small at three Ga, 43% at the one Zn, and up to 17% too large at three O. With semicore potentials, which we tried afterwards, its median miss was 18%. We found none at In or H, or in a film.", "series": "Quadrupole couplings: added H atoms in amorphous In–Ga oxide (In:Ga = 1:5)", "cell": {"name": "cell 3, site 151", "atoms_with_no_defect": "In12 Ga60 O108", "side_Å": 13.06, "film's_density_g/cm³": 5.5}, "charge": "−1", "hydrogen_is": "a hydroxyl", "atoms_within_4_Å_of_the_defect_or_described_below,_by_their_numbers_in_this_cell,_xyz_in_Å": "H 180: 0.00 0.00 0.00; O 127: 0.66 0.17 -0.71; O 151: -0.06 0.26 1.75; Ga 29: 1.71 1.03 1.36; O 144: -1.43 1.53 -1.26; Ga 55: 0.46 2.11 -1.21; In 5: 1.17 -1.67 -1.60; O 92: -0.93 -1.53 -2.07; O 116: 0.88 2.59 0.53; Ga 61: -1.65 0.14 -2.48; Ga 33: -1.37 1.45 2.31; O 150: 1.48 -2.88 0.14; O 163: -0.99 -2.48 2.04; Ga 53: -0.59 -1.08 3.14; Ga 68: 3.51 0.13 -0.09; Ga 27: -2.84 2.14 -0.26; O 100: 3.06 -0.47 -1.83; O 86: 1.60 1.83 -2.69; O 155: -3.05 1.40 1.46; Ga 40: -0.01 -3.61 1.01; O 74: -3.58 -1.59 -0.33; O 147: -0.54 0.75 -3.87", "about_this_form": ["Its H is bonded as at charge +1, and metals nearby trap the two further electrons. Except in Ga-rich films with no In, such forms nearly always lie over their site's form at +1 in HSE06, even with the Fermi level at the conduction edge."], "nuclei": [{"nucleus": "²H of atom 180", "is": "a hydroxyl's H", "neighbours_(and_how_many_O_each_metal_has)": "nearest O at 0.979 and 1.77 Å; its O has Ga at 2.02 Å (5 O), In at 2.11 Å (5 O)", "C_Q_MHz": {"r²SCAN": 0.245, "LAK": 0.244, "HSE06": 0.247}, "η": {"r²SCAN": 0.09, "LAK": 0.09, "HSE06": 0.09}}, {"nucleus": "¹⁷O of atom 127", "is": "a hydroxyl's O", "neighbours_(and_how_many_O_each_metal_has)": "Ga at 2.02 Å (5 O), In at 2.11 Å (5 O); H at 0.979 Å", "from_the_defect_Å": 0.98, "in_the_perfect_film": "Ga at 1.81 Å (4 O), Ga at 1.85 Å (4 O), In at 2.30 Å (5 O)", "moved_from_there_Å": 1.62, "in_the_perfect_film_in_r²SCAN": {"C_Q_MHz": 5.66, "η": 0.44}, "C_Q_MHz": {"r²SCAN": 6.43, "LAK": 6.43, "HSE06": 6.51}, "η": {"r²SCAN": 0.6, "LAK": 0.7, "HSE06": 0.58}}, {"nucleus": "⁷¹Ga of atom 29", "is": "a metal with a share of the trapped electrons", "neighbours": "O at 1.90, 1.96 and 1.96 Å; nearest metal Ga at 2.48 Å", "from_the_defect_Å": 2.41, "in_the_perfect_film": "O at 1.81, 1.83, 1.84 and 1.90 Å; nearest metal Ga at 3.04 Å", "moved_from_there_Å": 0.4, "s_electrons_gained_in_r²SCAN": 0.1, "in_the_perfect_film_in_r²SCAN": {"C_Q_MHz": -17.1, "η": 0.97}, "C_Q_MHz": {"r²SCAN": -29.0, "LAK": -30.3, "HSE06": -30.0}, "η": {"r²SCAN": 0.45, "LAK": 0.42, "HSE06": 0.43}}, {"nucleus": "⁷¹Ga of atom 68", "is": "a metal with a share of the trapped electrons", "neighbours": "O at 1.86, 1.90 and 1.98 Å; nearest metal Ga at 2.48 Å", "from_the_defect_Å": 3.52, "in_the_perfect_film": "O at 1.81, 1.84, 1.85 and 1.90 Å; nearest metal Ga at 2.76 Å", "moved_from_there_Å": 0.55, "s_electrons_gained_in_r²SCAN": 0.08, "in_the_perfect_film_in_r²SCAN": {"C_Q_MHz": -23.7, "η": 0.7}, "C_Q_MHz": {"r²SCAN": 25.1, "LAK": 25.8, "HSE06": 25.9}, "η": {"r²SCAN": 0.76, "LAK": 0.8, "HSE06": 0.77}}], "other_atoms_within_4_Å": {"columns": "the atom (and its neighbours), its distance from the defect in Å, C_Q in MHz in the perfect film in r²SCAN, the same here in r²SCAN, LAK and HSE06, and η here in r²SCAN", "rows": ["O 151 (Ga3) 1.77 4.25 4.30 4.10 4.42 0.60", "O 144 (Ga3) 2.44 6.20 6.27 5.90 6.48 0.31", "Ga 55 (5 O, was 4 O) 2.48 -23.7 -16.0 -16.1 -16.7 0.28", "In 5 (5 O) 2.59 88 -243 -241 -255 0.53", "O 92 (In2Ga) 2.74 4.83 3.43 3.14 3.63 0.74", "O 116 (Ga3) 2.79 6.38 6.09 5.74 6.26 0.42", "Ga 61 (4 O) 2.98 -10.2 -12.5 -12.5 -13.2 0.76", "Ga 33 (4 O) 3.05 -16.7 -17.6 -17.5 -18.2 0.51", "O 150 (InGa2) 3.24 5.87 5.30 4.87 5.56 0.31", "O 163 (Ga3) 3.36 4.99 4.77 4.40 4.99 0.70", "Ga 53 (5 O) 3.38 -14.8 -16.3 -16.5 -17.0 0.39", "Ga 27 (4 O) 3.57 -17.5 -17.3 -17.2 -17.9 0.65", "O 100 (InGa2) 3.60 5.34 6.13 5.80 6.29 0.39", "O 86 (Ga3) 3.62 5.09 4.63 4.42 4.74 0.64", "O 155 (Ga3) 3.66 5.38 5.45 5.17 5.57 0.44", "Ga 40 (4 O) 3.75 -14.8 -14.6 -14.7 -15.2 0.67", "O 74 (InGa2) 3.93 4.44 4.48 4.13 4.70 0.57", "O 147 (Ga3) 3.98 5.36 5.58 5.28 5.75 0.32"]}, "run_times": ["r²SCAN ground state, with core levels and field gradients, in VASP, 2 runs (180 to 181 atoms): 642 to 1,047 s each on 16 vCPUs (AMD EPYC, Intel Xeon).", "LAK ground state, with core levels and field gradients, in VASP (181 atoms): 898 s on 16 vCPUs (AMD EPYC).", "HSE06 ground state, with core levels and field gradients, in VASP (181 atoms): 3,060 s on 16 vCPUs (Intel Xeon)."]}